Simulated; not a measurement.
{"formula": "Sc2MoMn5B2", "space_group": "P4/mbm", "property": "magnetic ground state among collinear orders", "method": {"name": "r²SCAN", "program": "dft", "known_error": "On metals of V to Ni other than oxides and halides in our tests, it told rightly whether a magnet has a net moment or is an antiferromagnet in 82 of 96, made strong magnets' net moments 14% too large on average, and gave moments to 13 of 22 that have no magnetic order. Its competing phases and elements may have used any of our builds. Put on one zero, their energies agreed within 0.13 meV per atom in nine of ten, but about one magnetic run in fifty ended in another state."}, "notes": ["The moments are spins alone, and a site's is that within a sphere whose radius is about 0.4 of its atom's shortest bond.", "A label such as Mn1 counts that element's sites, in the structure's order.", "The polarisation is averaged over about 0.1 eV.", "Moments that are too large can reverse the polarisation's sign, as they do in iron.", "In our tests r²SCAN made most magnetic metals' net moments too large, a few by over half. A weak moment can be several times too large, and even a large one may not be real."], "caution": "Some of these results are doubtful; see the notes after them.", "values": {"magnetic_order": "ferrimagnetic", "kind_of_order_is_decided_in_this_method": true, "net_moment_μB_per_formula_unit": 10.13, "magnetisation_T": 0.91, "site_moments_μB": {"Sc": -0.35, "Mo": -1.24, "Mn1": 2.34, "Mn2": 2.65, "B": -0.26}, "spin_polarisation_at_fermi_level_percent": 5, "list_of_orders": [{"order": "the ground state's order (spins opposed in all of the Mn2–Mo pairs at 2.61 Å, none of the Mn1–Mn2 pairs at 2.63 Å and none of the Mn2–Mn2 pairs at 2.74 Å)", "energy_meV_per_magnetic_atom": 0}, {"order": "spins opposed in all of the Mn2–Mo pairs at 2.61 Å, half of the Mn1–Mn2 pairs at 2.63 Å and none of the Mn2–Mn2 pairs at 2.74 Å", "energy_meV_per_magnetic_atom": 32}, {"order": "spins opposed in all of the Mn2–Mo pairs at 2.61 Å, 1/4 of the Mn1–Mn2 pairs at 2.63 Å and half of the Mn2–Mn2 pairs at 2.74 Å (1.2 μB on only half of the Mo)", "energy_meV_per_magnetic_atom": 49}]}, "structure": {"cell": {"a": 9.116, "c": 3.128}, "sites": [["Sc", "4g", 0.1754, 0.6754, 0], ["Mo", "2a", 0, 0, 0], ["Mn", "2c", 0, 0.5, 0.5], ["Mn", "8j", 0.0683, 0.2194, 0.5], ["B", "4g", 0.3823, 0.8823, 0]], "relaxed_in": "r²SCAN", "starting_structure": "a calculated one from the Alexandria database"}, "ground_state": {"method": "r²SCAN", "program": "dft", "energy_above_hull_meV_per_atom": 112}, "notes_on_the_results": {"notes": ["By their coarse meshes of k-points, the list's energies can be several meV off.", "Spins are opposed in all of the Mn2–Mo pairs at 2.61 Å and in none of the Mn1–Mn2 pairs at 2.63 Å.", "This is the lowest state found from 71 collinear starts. The list's distances and energies, per Mo or Mn atom, are from rougher runs with fewer k-points, on the structure relaxed from parallel spins. Some spins of a parallel start turned over by themselves, so there is no relaxed parallel state to compare with. The list leaves out further states, from +57 up."]}}